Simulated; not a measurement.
{"formula": "MoO3", "space_group": "Pnma", "property": "point defect", "of": {"defect": "Ta on Mo's site"}, "method": {"name": "r²SCAN+rVV10 supercell at one k-point, searched from several starting structures in PBEsol, corrected for its size, and set against HSE06's band edges, with the energies of the states that are stable or nearly so from a larger supercell of 256 atoms", "program": "VASP 6.6.1, with our DFT code for the band edges and the permittivity, and pydefect 0.10.1 for the correction", "known_error": "Twenty-four acceptors' levels were 0.26 eV from measured ones on average, and mostly too deep; formation energies were 0.5 eV off for Schottky and Frenkel pairs, nearly all in halides, and a like calculation of neutral oxygen vacancies was 0.8 eV off; those tests had no larger supercell, with which 21 acceptors' error fell from 0.22 to 0.16 eV."}, "notes": ["Charges from +3 to −1 were calculated, in a supercell of 128 atoms whose images lie 10.7 Å apart. There, at one mean-value k-point, away from Γ, VASP relaxed 23 defect structures with PBEsol, and then, with r²SCAN+rVV10, the best at each charge that the defect held. A relaxation stops, often at its first step in the second functional, once it is predicted to gain under 4 meV more in the first or 8 meV in the second, and that gain is counted. One that runs out of steps may have up to 50 meV left. The size correction (after Kumagai and Oba) uses a static permittivity of 7 to 29 by axis.", "Where Ta has a partly filled d or f shell, its levels are less sure, since r²SCAN misplaces such a shell.", "Only the nearest neighbours are listed, so longer bonds may be left out. In such a compound of Mo, HSE06's gap may be too wide as well as too narrow, and the levels' depths err with it. The edges' error also passes into the formation energies of charged states, and of those with a shallow or localised carrier.", "The remaining notes are on the crystal's structure and ground state.", "A real form can lie above another if it is made at high pressure or temperature. DFT can also misrank two forms, as r²SCAN puts rutile above anatase, and hcp Co above bcc.", "The gap in r²SCAN+rVV10 is typically 20 to 30% too narrow, by our tests."], "caution": "Some of these results are doubtful; see the notes after them.", "structure": {"cell": {"a": 13.767, "b": 3.677, "c": 3.906}, "sites": [["Mo", "4c", 0.105, 0.25, 0.0779], ["O", "4c", 0.0889, 0.25, 0.5206], ["O", "4c", 0.2256, 0.25, 0.0345], ["O", "4c", 0.4338, 0.25, 0.4999]], "relaxed_in": "r²SCAN+rVV10", "starting_structure": "a measured one from the Crystallography Open Database"}, "values": {"host_band_gap_eV": 3.27, "stable_charges": [2, 0, -1], "further_charges_may_be_stable": true, "transition_levels": [{"charges": "+2/0", "above_valence_band_eV": 1.16, "below_conduction_band_eV": 2.11}, {"charges": "0/-1", "above_valence_band_eV": 1.4, "below_conduction_band_eV": 1.87}], "formation_energy_with_fermi_level_at_valence_band_top_eV": {"+2": -0.08, "+1": 1.13, "0": 2.24, "-1": 3.65}, "formation_energy_with_fermi_level_in_mid_gap_eV": 2.01, "growth_for_these_energies": {"chemical_potentials_from_elements_at_0_K_eV": {"Ta": -8.94, "Mo": -5.86}, "in_equilibrium_with": ["solid Mo₉O₂₆ from the Materials Project", "solid Ta₂O₅ (structure by analogy)"]}, "unpaired_electrons": {"+2": 1, "0": 1, "-1": 0}, "capture_of_a_carrier": {"charge_before": 0, "captures": "electron", "zero_phonon_line_eV": 1.87, "relaxation_energy_eV": 1.02, "mean_phonon_energy_meV": 68, "huang_rhys_factor": 14.9, "classical_barrier_to_nonradiative_capture_eV": 0.18, "emission_peak_if_radiative_eV": 0.85, "emission_width_at_300_K_eV": 0.67}}, "ground_state": {"method": "r²SCAN+rVV10", "program": "our DFT code", "energy_above_hull_meV_per_atom": 24, "magnetic_order": "none"}, "notes_on_the_results": {"notes": ["Aligned by the mean electrostatic potential, HSE06's valence-band top lies 0.65 eV below r²SCAN+rVV10's, and its conduction-band bottom 0.31 eV above r²SCAN+rVV10's, whose gap is 2.32 eV with the supercell's settings. Unless it is said below, a deep level stays put while those edges move, so its depth changes by that edge's shift.", "With r²SCAN+rVV10, VASP also relaxed the states that are stable or nearly so in a larger supercell, of 256 atoms whose images lie 15.6 Å apart, and corrected them likewise. That changed their energies by −0.05 eV at +2, −0.04 eV at +1, −0.02 eV at 0 and −0.01 eV at −1. The results include those changes, while the structures, the relaxation that follows a capture and any other state's energy are the first cell's. Counting from the valence-band top, the first cell alone gave (+2/0) at 1.14 eV; (0/−1) at 1.40 eV.", "The level (+2/0) takes more than one electron at once, but there the charge +1 lies 0.05 eV higher, so near that a negative U isn't shown.", "At a charge of −1, it has 4 O at 1.74 to 2.00 Å, where Mo had 4 O at 1.67 to 1.94 Å. At a charge of 0, with one unpaired electron and 60% of the atoms' spin on one O, it has 5 O at 1.83 to 2.12 Å, where Mo had 5 O at 1.67 to 2.19 Å. At a charge of +2, with one unpaired electron and 87% of the atoms' spin on two O, it has 6 O at 1.82 to 2.17 Å, where Mo had 4 O at 1.67 to 1.94 Å, and lies 0.6 Å off the site, and one O atom has moved 1.2 Å off its site.", "By these energies the crystal can't form from O₂ at 1000 K and 1 bar (−1.10 eV for O), so the growth that needs the least of that gas is taken, whether or not it is the best.", "At a charge of 0 the defect can capture an electron from the conduction-band bottom, which frees 1.87 eV. The atoms then move, by 2.7 amu^½ Å in mass-weighted distance, and give 1.02 eV to phonons, so the emission peaks at 0.85 eV. Of that relaxation, 0.21 eV is the correction for the cell's size, mostly for the ions' polarisation beyond it. The motion and its forces are only those within the cell. By the forces that set off that motion, the phonons' mean energy is 68 meV, and so the Huang–Rhys factor is 15. That makes the band 0.62 eV wide at half its height in the cold, and 0.67 eV at 300 K. The two states' parabolas cross 0.18 eV up, which is the classical barrier to capture without light. Any error in HSE06's gap passes into these energies. Stiff modes rule the phonons' mean energy, so the Huang–Rhys factor is a lower bound. The electron is taken from its band's edge, though by this method it first traps itself in this crystal, by perhaps 0.24 eV, which would lower the zero-phonon line by as much. In our tests in GaN, this method's emission peaks were 0.15 to 0.9 eV too low.", "With the Fermi level at the valence-band top, the formation energy is 1.11 eV at a charge of +3. By these runs that charge is never stable, and in a larger cell the defect may not keep it.", "With the Fermi level less than 0.04 eV above the valence-band top its energy is below zero, so it would form until it had pushed the Fermi level back.", "The remaining notes are on the crystal's structure and ground state.", "The crystal lies 24 meV per atom above another structure of this formula, in space group P2_1/c."]}, "run_times": {"this_property": ["Our DFT code, r²SCAN single point, 2 runs (16 atoms): 12 s (50 k-points) and 14 s (196 k-points) on 4 vCPUs (Intel Xeon).", "Our DFT code, r²SCAN single point with band energies, 3 runs (16 atoms): from 7 s (50 k-points, bands at 8 k-points) to 12 s (120 k-points, bands at 4 k-points) on 4 vCPUs, summing to 29 s.", "Our DFT code, HSE06 single point with band energies (16 atoms, 50 k-points, bands at 5 k-points): 41 s on 16 vCPUs (AMD EPYC).", "Our DFT code, r²SCAN DFPT Γ-point phonons, permittivity and Born charges with their ground state (16 atoms, 50 k-points, further k-points of its own for the field's response): 2.6 min on 4 vCPUs (Intel Xeon Platinum 8488C).", "pydefect, finite-size charge corrections, 29 runs: 2 to 5 s each on 4 vCPUs (AMD EPYC), summing to 1.7 min.", "Its runs, timed or not, include those on the perfect crystal, and any on an element, but not those behind its hull of competing phases."]}}